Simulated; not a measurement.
{"formula": "Lu5Ge3O", "space_group": "P6_3/mcm", "property": "electric field gradients and quadrupole couplings", "method": {"name": "r²SCAN", "program": "dft", "known_error": "In our tests on 74 crystals, 83 quadrupole couplings of various elements lay typically 10% from the measured ones, and within 25% four times in five, though small ones can be far off."}, "notes": ["The gradients are for atoms at rest. Vzz is the tensor's principal value of largest size. A coupling is the size of eQVzz/h, for the isotope's tabulated quadrupole moment Q (Stone, IAEA, INDC(NDS)-0833, 2021). A site's number counts its element's sites in the structure's order.", "Spin–orbit coupling is left out, which can move the gradients at and beside Lu. In our tests it moved some heavy elements' by next to nothing, and Bi's in Bi₂Se₃ by over half."], "caution": "Some of these results are doubtful; see the notes after them.", "values": {"sites": {"Lu1": {"Vzz_1e21_V_per_m2": -0.14, "asymmetry": 0.0, "isotope": "175Lu", "quadrupole_coupling_size_MHz": 12.1, "highest_NQR_line_MHz": 2.58}, "Lu2": {"Vzz_1e21_V_per_m2": -12.1, "asymmetry": 0.5, "isotope": "175Lu", "quadrupole_coupling_size_MHz": 1019, "highest_NQR_line_MHz": 213}, "Ge": {"Vzz_1e21_V_per_m2": 6.97, "asymmetry": 0.16, "isotope": "73Ge", "quadrupole_coupling_size_MHz": 33.0, "highest_NQR_line_MHz": 5.49}, "O": {"Vzz_1e21_V_per_m2": 0.91, "asymmetry": 0.0, "Vzz_axis": "along c", "isotope": "17O", "quadrupole_coupling_size_MHz": 0.566, "highest_NQR_line_MHz": 0.17}}}, "structure": {"cell": {"a": 8.195, "c": 6.067}, "sites": [["Lu", "4d", "1/3", "2/3", 0], ["Lu", "6g", 0.2322, 0, 0.25], ["Ge", "6g", 0.6029, 0, 0.25], ["O", "2b", 0, 0, 0]], "relaxed_in": "r²SCAN", "starting_structure": "a guess, made by putting other elements into another crystal's structure, and relaxing or resizing it with learned potentials"}, "ground_state": {"method": "r²SCAN", "program": "dft", "energy_above_hull_meV_per_atom": 0, "magnetic_order": "none"}, "notes_on_the_results": {"notes": ["By Löwdin's projections, O's p orbital along the axis of Vzz holds 1.64 electrons, and the two across it 1.66 each on average. These counts move charge from anions to cations, so they compare only between sites with like neighbours, and to about 0.03 electron. In our tests an imbalance of under 0.2 electron followed the gradient poorly.", "At Lu1, Lu2 and Ge, a coarser mesh of k-points may change the gradient by up to a quarter, or by 0.04 × 10²¹ V/m² where it is small."]}, "run_times": {"this_property": ["r²SCAN single point with electric field gradients (18 atoms, 704 k-points): 53 s on 16 vCPUs (Intel Xeon).", "r²SCAN single point with electric field gradients (18 atoms, 288 k-points): 2.5 min on 4 vCPUs (Intel Xeon).", "r²SCAN single point (18 atoms, 288 k-points): 2.7 min on 4 vCPUs (Intel Xeon).", "Together these used 35 vCPU-minutes."]}}